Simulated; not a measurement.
{"formula": "KTaSiO5", "space_group": "C2/c", "property": "spin–orbit splittings at the band edges", "method": {"name": "r²SCAN with spin–orbit coupling", "program": "dft", "known_error": "In our tests on 11 semiconductors with no atom heavier than tellurium, r²SCAN's split-off energies were typically 5% under the measured ones (in Carrier and Wei, arXiv:cond-mat/0403409), while its gaps are usually too narrow, and its spin splittings have had only one test against measurement (Sakano et al., arXiv:1205.3005)."}, "notes": ["The bands, and so the gap, were made self-consistent with spin–orbit coupling, with no atom moved.", "The crystal has an inversion, which with time reversal keeps every level twofold, so no band's spins are split.", "Coordinates of k are in the reciprocal axes of the conventional cell.", "The remaining notes are on the crystal's structure and ground state.", "In a wide-gap oxide of Ti, V, Nb, Ta, Mo or W, the gap in r²SCAN is typically 0 to 15% below the measured edge of absorption, by our tests."], "values": {"r²SCAN_gap_without_the_coupling_eV": 4.03, "r²SCAN_gap_with_the_coupling_eV": 3.97, "valence_top_at": "near k = (0.48, 0, −0.14)", "conduction_bottom_at": "zone-boundary point k = (0.5, 0.5, 0)", "valence_spin_splitting_meV": 0, "valence_spin_splitting_coefficient_α_eV_Å": 0, "conduction_spin_splitting_meV": 0, "conduction_spin_splitting_coefficient_α_eV_Å": 0}, "structure": {"cell": {"a": 6.93, "b": 9.006, "c": 7.435, "beta": 116.04}, "sites": [["K", "4e", 0, 0.3316, 0.25], ["Ta", "4a", 0, 0, 0], ["Si", "4e", 0, 0.6873, 0.25], ["O", "4e", 0, 0.0584, 0.25], ["O", "8f", 0.0803, 0.2057, 0.6165], ["O", "8f", 0.1973, 0.4225, 0.892]], "relaxed_in": "r²SCAN", "starting_structure": "a calculated one from the Alexandria database"}, "ground_state": {"method": "r²SCAN", "program": "dft", "energy_above_hull_meV_per_atom": 57, "magnetic_order": "none"}, "notes_on_the_results": {"notes": ["Without the coupling, neither edge is a threefold level that lies clear of the other bands, so no split-off energy is given."]}, "run_times": {"this_property": ["r²SCAN+SOC single point with band energies (16 atoms, 48 k-points, with a search for the band edges over many further k-points): 8 s on 16 vCPUs (AMD EPYC)."]}}